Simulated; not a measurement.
{"formula": "Ba2LaMnSe5", "space_group": "Cmc2_1", "property": "lattice thermal conductivity", "of": {"temperature_K": 300}, "method": {"name": "the phonons' Boltzmann equation with three-phonon, four-phonon and isotope scattering but none by spins, and wave-like tunnelling between branches, on forces from r²SCAN+rVV10", "program": "The DFT code, phono3py 4.13 and FourPhonon 1.3, with our own scripts for the force constants", "known_error": "In our test of r²SCAN near 300 K on 44 crystals that are bonded in three dimensions, it lay typically 13% above single crystals' measured values and 50% above polycrystals', and one in ten was off by a factor of 2. None of those was a metal or a magnet, or held hydrogen."}, "notes": ["The crystal is taken as perfectly ordered, and any mixing of its elements on one kind of site, as in a solid solution, would usually lower the conductivity, and greatly if their masses differ widely.", "The conductivity is a mean over directions, for the perfect lattice as it is at 0 K, whether or not that survives to this temperature.", "The force constants were fitted to the forces in 40 randomly displaced supercells, without the long-range forces of Born charges, for which the crystal's gap in r²SCAN+rVV10 is too narrow.", "The strongest bonds set the cubic forces' share, which says little of a loosely held atom.", "The carriers' medians are weighted by the heat that each mode carries, and that of the free path needn't be the product of the other two. These medians follow whichever modes still carry the heat, so more scattering can raise them.", "The carriers' speed along a direction is only its part that way, and the figures that name no direction are of the mean.", "Branches are counted from the lowest at each wavevector.", "The phonons' mesh has 390 wavevectors, and a listed mode's share of the heat is that of all its equivalent wavevectors together. The modes nearest Γ also stand for the longer waves that the mesh misses, so their shares, and those of the lowest frequencies, depend on the mesh.", "Tunnelling between branches is in the conductivity, and is left out of the shares of the heat and of the medians.", "An element's sites are numbered in the order in which the structure lists them.", "The heat capacity and the diffusivity too are the vibrations' alone.", "Wavevectors q are in the reciprocal axes of the conventional cell. After ≡ comes the shortest equivalent one.", "The remaining notes are on the crystal's structure and ground state.", "r²SCAN+rVV10 can choose the wrong magnetic order, or give one to a crystal that really has none."], "caution": "The crystal's structure or ground state is in some doubt; see the notes after the results.", "structure": {"cell": {"a": 4.439, "b": 18.279, "c": 13.361}, "sites": [["Ba", "4a", 0, 0.1188, 0], ["Ba", "4a", 0, 0.1277, 0.3445], ["La", "4a", 0, 0.1899, 0.6576], ["Mn", "4a", 0, 0.4554, 0.2596], ["Se", "4a", 0, 0.0211, 0.6787], ["Se", "4a", 0, 0.3076, 0.0099], ["Se", "4a", 0, 0.3252, 0.3172], ["Se", "4a", 0, 0.3462, 0.6725], ["Se", "4a", 0, 0.4942, 0.9238]], "relaxed_in": "r²SCAN+rVV10", "starting_structure": "a calculated one from the Alexandria database"}, "values": {"conductivity_W_per_m_K": 1.1, "conductivity_by_axis_W_per_m_K": {"a": 2.0, "b": 0.5, "c": 0.72}, "isotopically_pure_conductivity_W_per_m_K": 1.1, "conductivity_in_100_nm_grains_W_per_m_K": 0.89, "conductivity_by_axis_within_one_100_nm_grain_W_per_m_K": {"a": 1.7, "b": 0.4, "c": 0.61}, "frequency_below_which_heat_is_carried_in_100_nm_grains_cm-1": {"50%": 39, "90%": 84}, "percent_of_heat_by_the_lowest_three_branches_in_100_nm_grains": 52, "lattice_thermal_diffusivity_mm2_per_s": 0.81, "isochoric_heat_capacity_MJ_per_m3_K": 1.33, "heat_carriers": {"median_free_path_nm": 15, "median_speed_km_per_s": 1.5, "median_lifetime_ps": 8.4, "percent_of_heat_capacity_that_carries_half_the_heat": 1.3}, "heat_carriers_along_the_best_direction": {"median_speed_km_per_s": 1.5, "median_lifetime_ps": 8.0, "percent_of_heat_capacity_that_carries_half_the_heat": 1.1}, "heat_carriers_along_the_worst_direction": {"median_speed_km_per_s": 1.1, "median_lifetime_ps": 13, "percent_of_heat_capacity_that_carries_half_the_heat": 0.16}, "frequency_below_which_heat_is_carried_cm-1": {"50%": 35, "90%": 79}, "percent_of_heat_by_frequency_cm-1": {"0 to 20": 23, "20 to 30": 18, "30 to 40": 19, "40 to 50": 14, "50 to 60": 8, "60 to 70": 5, "70 to 80": 4, "80 to 90": 4, "90 to 100": 2, "over 100": 4}, "percent_of_heat_by_branch": {"1": 20, "2": 20, "3": 19, "4": 9, "5": 5, "6": 3, "7 to 54": 24}, "modes_that_carry_the_most_heat": [{"branch": 3, "at": "q = (1/13, 0, 0)", "equivalent_wavevectors": 2, "frequency_cm-1": 22, "speed_km_per_s": 3.8, "lifetime_ps": 33, "percent_of_heat": 3.9}, {"branch": 1, "at": "q = (1/13, 0, 1/5)", "equivalent_wavevectors": 4, "frequency_cm-1": 13, "speed_km_per_s": 1.8, "lifetime_ps": 64, "percent_of_heat": 2.8}, {"branch": 3, "at": "q = (1/13, 1/3, 0)", "equivalent_wavevectors": 4, "frequency_cm-1": 30, "speed_km_per_s": 3.4, "lifetime_ps": 15, "percent_of_heat": 2.5}, {"branch": 2, "at": "q = (0, 1/3, 0)", "equivalent_wavevectors": 2, "frequency_cm-1": 12, "speed_km_per_s": 2.0, "lifetime_ps": 69, "percent_of_heat": 2.5}, {"branch": 1, "at": "q = (1/13, 0, 0)", "equivalent_wavevectors": 2, "frequency_cm-1": 12, "speed_km_per_s": 2.1, "lifetime_ps": 57, "percent_of_heat": 2.1}, {"branch": 4, "at": "q = (1/13, 1/3, 1/5)", "equivalent_wavevectors": 8, "frequency_cm-1": 35, "speed_km_per_s": 3.0, "lifetime_ps": 9.2, "percent_of_heat": 2.0}, {"branch": 3, "at": "q = (0, 0, 1/5)", "equivalent_wavevectors": 2, "frequency_cm-1": 15, "speed_km_per_s": 2.7, "lifetime_ps": 40, "percent_of_heat": 1.9}, {"branch": 2, "at": "q = (1/13, 0, 1/5)", "equivalent_wavevectors": 4, "frequency_cm-1": 14, "speed_km_per_s": 1.9, "lifetime_ps": 31, "percent_of_heat": 1.5}], "heat_capacity_weighted_anharmonic_linewidth_percent_of_frequency": 2.4, "cubic_forces_at_classical_thermal_displacements_percent_of_harmonic": 22, "four_phonon_percent_of_heat_carrying_phonons_scattering": 8, "tunnelling_percent_of_conductivity": 13}, "ground_state": {"method": "r²SCAN+rVV10", "program": "dft", "energy_above_hull_meV_per_atom": 76, "magnetic_order": "antiferromagnetic"}, "notes_on_the_results": {"notes": ["The forces are those of the antiferromagnetic state that was calculated, at 0 K. Its spins then have less symmetry than the crystal, so the fit averages the force constants over their domains, and misses the harmonic forces by 2.0%. Heat that the spins carry is left out, and so is their scattering of phonons. That scattering would lower the lattice's part, above all where the spins are disordered. In our test at 300 K, MnF₂, MnO and MnTe, and NiO and Fe₂O₃ with a U, came out at 0.7 to 1.4 times their measured conductivities, but Cr₂O₃ at 3.4 times.", "The conductivity would be 9% higher without four-phonon scattering, and 4% lower in the relaxation-time approximation.", "Our own correction for the longest sound waves, which phono3py's mesh samples poorly, gives 10% of the conductivity.", "The grains' walls are taken to scatter every phonon. The conductivity in grains includes 0.14 W/(m K) of tunnelling, which was calculated again with the walls' scattering added to the modes' widths. The values by axis within one grain include tunnelling.", "Tunnelling isn't calculated again for the mean values without four-phonon scattering and with one isotope of each element, but is held at 0.14 W/(m K).", "By the fitted force constants, the lowest optical mode at Γ is 33 cm⁻¹, moving the atoms mostly along b, with 48% of its kinetic energy on Se (15% on Se1 and 14% on Se5), 23% on Ba (21% on Ba2) and 21% on La; and the lowest mode of the waves that double the cell, at the zone-boundary point q = (1, 0, 0) ≡ (0, 1, 0), is 14 cm⁻¹, moving the atoms mostly along c, with 44% of its kinetic energy on Se (13% on Se2 and 13% on Se4), 44% on Ba (25% on Ba2 and 19% on Ba1) and 10% on La. Under 40 cm⁻¹ the fit can be off by tens of cm⁻¹, and can hide a weak instability. A mode can be low because its atoms are heavy, so these shares needn't show which atom is held most loosely.", "A separate calculation of its harmonic spectrum, by frozen waves, found no imaginary mode at its own wavevectors.", "The remaining notes are on the crystal's structure and ground state.", "Against the structure on which the magnetic orders were first compared, the lowest one's relaxation strains the crystal by up to 1.6% and shifts atoms by up to 0.12 Å.", "Calculated moments can open a gap as narrow as this crystal's in one that is really a metal, as r²SCAN's do in TaSe₂, though a real gap may also be wider."]}, "run_times": {"this_property": ["Drawing of randomly displaced supercells: 2 s on 4 vCPUs (AMD EPYC).", "r²SCAN+rVV10 single point, 12 runs (180 atoms, spin-polarised): from 2.7 min to 7.6 min (both of those: 2×2×2 k-mesh) on 32 vCPUs, summing to 63 min.", "r²SCAN+rVV10 single point, 32 runs (spin-polarised): from 2.2 min (108 atoms, 2×2×2 k-mesh) to 8.6 min (144 atoms, 12 k-points) on 16 vCPUs, summing to 2.5 h.", "phono3py and FourPhonon, phonon Boltzmann transport with three-phonon scattering and randomly sampled four-phonon processes, after a fit of force constants to given forces (18 atoms, 390 three-phonon q-points): 4.5 min on 16 vCPUs (AMD EPYC).", "Together these used 74 vCPU-hours."]}}